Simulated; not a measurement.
{"formula": "LiAg3F4", "space_group": "Pmn2_1", "property": "orbital make-up of the electronic states", "method": {"name": "r²SCAN, with Löwdin's projections of the states", "program": "our DFT code", "known_error": "In our tests on 61 crystals, our DFT code and VASP agreed within 0.05 eV on a centre and 1 point on a share nine times in ten, but another choice of orbitals often changes a share by 10 to 60% of itself, and typically moves a centre by 0.1 eV, or by 0.3 for an early metal's d and 0.7 for a metal's p."}, "notes": ["Our DFT code projects the states on free atoms' orbitals, made orthogonal by Löwdin's method, and our own script averages over energy, so counts and shares are approximate.", "A shell's centre is the mean energy of the middle 80% of its filled states, over all its element's atoms, and its marks are the means around their 10% and 90% points. Its count includes its share of the bonds, so a formally empty shell has one too.", "What a shell has below the lowest energy that is counted, as in the 2s bands of N, O and F, is left out, so its count can be short.", "Energies are from the valence-band top, and states are counted down to −12 eV. A shell may have gaps between its marks, so its centre is a mean and needn't be a level. Weight in a distant band can pull a mark far out, and the centre too.", "The shares of the highest filled and the lowest empty state are means over any states that are degenerate with them. Those within 0.3 eV can differ, since a flatter band nearby can outweigh that state.", "The remaining notes are on the crystal's structure and ground state.", "r²SCAN puts Cu's and Ag's filled d levels too high, so such a compound's gap is typically 1 to 2 eV too narrow, and can close."], "caution": "Some of these results are doubtful; see the notes after them.", "structure": {"cell": {"a": 6.944, "b": 6.857, "c": 5.02}, "sites": [["Li", "2a", 0, 0.2087, 0], ["Ag", "2a", 0, 0.8489, 0.4219], ["Ag", "4b", 0.1999, 0.6818, 0.9538], ["F", "2a", 0, 0.1784, 0.3694], ["F", "2a", 0, 0.9548, 0.8873], ["F", "4b", 0.2238, 0.3499, 0.9411]], "relaxed_in": "r²SCAN", "starting_structure": "a calculated one from the Alexandria database"}, "values": {"filled_shells": {"Ag 4d": {"electrons_per_atom": 9.9, "centre_eV": -1.38, "lower_mark_eV": -3.6, "upper_mark_eV": -0.4}, "F 2p": {"electrons_per_atom": 5.7, "centre_eV": -3.64, "lower_mark_eV": -4.6, "upper_mark_eV": -1.0}}, "shares_within_0.3_eV_of_the_valence_band_top_percent": {"Ag 4d": 74, "F 2p": 25, "the rest": 1}, "shares_within_0.3_eV_of_the_conduction_band_bottom_percent": {"F 2p": 11, "Ag 4d": 11, "the rest": 79}, "shares_of_the_highest_filled_state_percent": {"Ag 4d": 75, "F 2p": 25, "the rest": 1}, "shares_of_the_lowest_empty_state_percent": {"Ag 4d": 13, "F 2p": 9, "the rest": 78}}, "ground_state": {"method": "r²SCAN", "program": "our DFT code", "energy_above_hull_meV_per_atom": 73, "magnetic_order": "none"}, "notes_on_the_results": {"notes": ["The rest of the states lies in shells that aren't named, such as most elements' outer s, or in no orbital, as between the atoms. At the conduction-band bottom it is so large that the named shells are a poor description. Most metals' empty p shells aren't projected on, so their neighbours' counts and shares take in part of that weight."]}, "run_times": {"this_property": ["Our DFT code, r²SCAN single point with density of states (16 atoms, 80 k-points, 704-point k-mesh for the density of states): 20 s on 16 vCPUs (AMD EPYC)."]}}